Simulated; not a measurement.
{"formula": "YRh2B", "space_group": "P6_222", "property": "orbital make-up of the electronic states", "method": {"name": "r²SCAN, with Löwdin's projections of the states", "program": "our DFT code", "known_error": "In our tests on 61 crystals, our DFT code and VASP agreed within 0.05 eV on a centre and 1 point on a share nine times in ten, but another choice of orbitals often changes a share by 10 to 60% of itself, and typically moves a centre by 0.1 eV, or by 0.3 for an early metal's d and 0.7 for a metal's p."}, "notes": ["Our DFT code projects the states on free atoms' orbitals, made orthogonal by Löwdin's method, and our own script averages over energy, so counts and shares are approximate.", "A shell's centre is the mean energy of the middle 80% of its filled states, over all its element's atoms, and its marks are the means around their 10% and 90% points. Its count includes its share of the bonds, so a formally empty shell has one too.", "Energies are from the Fermi level, and states are counted down to −12 eV, or −17 for Y 4d and B 2p. A shell may have gaps between its marks, so its centre is a mean and needn't be a level. Weight in a distant band can pull a mark far out, and the centre too.", "Densities of states are of both spins, and are converged to about 5%, except beside narrow peaks and in dips. Those at the Fermi level are averaged over about 0.1 eV, so beside a steep edge they take in its tail.", "The rest of the states lies in shells that aren't named, such as most elements' outer s, or in no orbital, as between the atoms. Most metals' empty p shells aren't projected on, so their neighbours' counts and shares take in part of that weight.", "The d shell of Y is wide enough to take in part of the neighbours' states, so its weight in the filled states and at the Fermi level can be too high."], "caution": "The crystal's structure or ground state is in some doubt; see the notes after the results.", "values": {"filled_shells": {"Y 4d": {"electrons_per_atom": 1.9, "centre_eV": -2.57, "lower_mark_eV": -5.9, "upper_mark_eV": -0.4}, "Rh 4d": {"electrons_per_atom": 8.3, "centre_eV": -2.59, "lower_mark_eV": -4.8, "upper_mark_eV": -0.9}, "B 2p": {"electrons_per_atom": 2.3, "centre_eV": -3.8, "lower_mark_eV": -5.2, "upper_mark_eV": -1.1}}, "states_at_the_fermi_level_per_eV_per_atom": 0.5, "mean_states_per_eV_per_atom_in_ranges_from_the_fermi_level": {"−1.5 to 0 eV": 0.91, "−0.3 to 0 eV": 0.49, "0 to 0.3 eV": 0.5, "0 to 1.5 eV": 0.37}, "shares_at_the_fermi_level_percent": {"Rh 4d": 42, "Y 4d": 27, "B 2p": 16, "the rest": 15}, "states_at_the_fermi_level_per_eV_per_atom_of_its_element": {"Y 4d": 0.54, "Rh 4d": 0.42, "B 2p": 0.33}}, "structure": {"cell": {"a": 5.325, "c": 7.531}, "sites": [["Y", "3c", 0.5, 0, 0], ["Rh", "6i", 0.1457, 0.2914, 0], ["B", "3d", 0.5, 0, 0.5]], "relaxed_in": "r²SCAN", "starting_structure": "a calculated one from the Alexandria database"}, "ground_state": {"method": "r²SCAN", "program": "our DFT code", "energy_above_hull_meV_per_atom": 44, "magnetic_order": "none"}, "notes_on_the_results": {"notes": ["Within 1.5 eV of the Fermi level the density of states, per eV and atom and averaged over about 0.1 eV, is highest (1.48) at the lower end of that range. Within 1.5 eV of the Fermi level it is lowest (0.089) at +1.20 eV.", "The remaining notes are on the crystal's structure and ground state.", "Another structure of this formula, one built by analogy with a form of CeRh₂Si, in space group Cmcm, lies 44 meV per atom below the crystal."]}, "run_times": {"this_property": ["Our DFT code, r²SCAN single point with density of states (12 atoms, 320 k-points, 1,764-point k-mesh for the density of states): 17 s on 16 vCPUs (AMD EPYC)."]}}